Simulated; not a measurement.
{"formula": "Ta14V", "space_group": "P4_2/mnm", "property": "Bader charges", "method": {"name": "r²SCAN, with Bader's analysis of the density", "program": "our DFT code", "known_error": "In our tests on over 100 crystals, our DFT code's and VASP's mean charges of an element differed by 0.01 e in the median, and by about 0.3 e at most, in perchlorates, where our DFT code's match a calculation with all the electrons."}, "notes": ["Sites are numbered by element in the order of the structure's list, and are given only where an element's atoms differ by 0.05 e or more.", "A Bader charge is not an oxidation state: in a salt it's usually smaller, and in an alloy it also counts how the atoms share the space.", "Our own script averages the atoms' charges, and gives any maximum of the density on a bond between two like atoms of a non-metal or metalloid to those atoms.", "Electrons between the atoms, as in an electride, count as an atom's unless the density has a maximum there.", "The values leave out spin–orbit coupling."], "values": {"mean_charges_e": {"Ta": -0.02, "V": 0.32}, "charges_of_unlike_sites_e": {"Ta1": 0.3, "Ta2": -0.38, "Ta3": 0.06, "Ta4": 0.09}, "mean_basin_volumes_Å3": {"Ta": 18.5, "V": 12.7}}, "structure": {"cell": {"a": 10.128, "c": 5.288}, "sites": [["Ta", "4f", 0.3965, 0.3965, 0], ["Ta", "8i", 0.0669, 0.7427, 0], ["Ta", "8i", 0.1285, 0.4651, 0], ["Ta", "8j", 0.1789, 0.1789, 0.2509], ["V", "2a", 0, 0, 0]], "relaxed_in": "r²SCAN", "starting_structure": "a calculated one from the Open Quantum Materials Database"}, "ground_state": {"method": "r²SCAN", "program": "our DFT code", "energy_above_hull_meV_per_atom": 7, "magnetic_order": "none"}, "run_times": {"this_property": ["Our DFT code, r²SCAN single point with Bader charges (30 atoms, 160 k-points): 1.9 min on 16 vCPUs (Intel Xeon)."]}}